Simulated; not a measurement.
{"formula": "ScNiGe3", "space_group": "Cmmm", "property": "optical response and colour of a metal", "method": {"name": "r²SCAN", "program": "dft", "known_error": "In our tests on 21 metals, its reflectance near 633 nm missed the measured one by 4 percentage points in the median, but by 19 to 28 in copper, TiN and AuAl₂, and in an earlier test by 38 in VN."}, "notes": ["The spectrum is that of independent particles, without local fields or spin–orbit coupling. The free electrons' damping isn't calculated, but taken as 0.1 eV. The transitions between bands are smeared by 0.1 eV, and their lifetimes, which would smooth peaks and dips, are left out.", "A reflectance is a flat surface's at normal incidence, and the colour is that of its mirror reflection in daylight. They and ε are means over polarisations. The film is free-standing and has that mean ε, and the sunlight is AM1.5G. The sphere is far smaller than the wavelength, and a value for a range is a mean over photon energy.", "The lowest plasmon is taken as the first energy at which ε₁ rises through zero with an ε₂ under 2, or under 5 if that zero is sharp. The strongest peak of energy loss can lie far higher. Over 8 eV ε₁ often grazes zero, so the plasmon can be many eV wide, and another zero could have counted. Its energy hasn't been tested against measurement."], "structure": {"cell": {"a": 3.998, "b": 21.199, "c": 3.964}, "sites": [["Sc", "4i", 0, 0.1688, 0], ["Ni", "4j", 0, 0.3879, 0.5], ["Ge", "4i", 0, 0.442, 0], ["Ge", "4j", 0, 0.0584, 0.5], ["Ge", "4j", 0, 0.2828, 0.5]], "relaxed_in": "r²SCAN", "starting_structure": "a calculated one from the Open Quantum Materials Database"}, "values": {"unscreened_plasma_energy_of_free_electrons_eV": 4.02, "least_unscreened_plasma_energy_over_polarisations_eV": 2.4, "polarisation_of_plasmon_and_onset": "along a", "lowest_plasmon_eV": 16.71, "interband_onset_eV": null, "reflectance_percent": {"450 nm": 53, "550 nm": 57, "633 nm": 59, "650 nm": 59}, "permittivity_at_633_nm": {"ε1": 2.1, "ε2": 27}, "interband_ε2": {"0.5 eV": 33, "0.75 eV": 25, "1 eV": 22, "1.25 eV": 29, "1.5 eV": 29, "2 eV": 26, "3 eV": 16, "5 eV": 12}, "colour_CIELAB": {"L*": 80, "a*": 0, "b*": 4, "C*": 4}, "sunlight_absorbed_by_an_opaque_piece_percent": 43, "daylight_through_a_10_nm_film_percent": 19, "width_of_hyperbolic_range_eV": 0.0, "absorption_of_a_small_sphere_in_water_um2_per_um3": {"400 to 700 nm": 13, "700 to 1350 nm": 3.7}, "mean_interband_ε2_from_800_to_2500_nm": 27}, "ground_state": {"method": "r²SCAN", "program": "dft", "energy_above_hull_meV_per_atom": 39, "magnetic_order": "none"}, "notes_on_the_results": {"notes": ["The free electrons' plasma energy is 4.02 eV (4.8 along a, 2.4 along b and 4.5 along c). The plasmon is given for light polarised along a, where the crystal conducts best. That polarisation's ε₁ first rises through zero at 0.95 eV, but with an ε₂ of 28 that is too damped to count as a plasmon. The lowest zero that is sharp, or has little loss, is the plasmon at 16.71 eV.", "Up to 8 eV, the mean ε₂ of the transitions between bands has a local peak of 31 at 1.7 eV. For light polarised along a, the ε₂ of the transitions between bands is already over 1 at 0.3 eV, the lowest energy that is looked at, so no onset is given. A clear window, in which it stays under 1 just above the plasmon, is looked for only where the plasmon lies under 5 eV.", "At 633 nm, by axis, ε is −2.7 + 26i along a, 13 + 28i along b and −4.2 + 27i along c. Depending on the polarisation, it reflects 60% along a, 54% along b and 61% along c, a contrast of 7 points.", "The absorption of a small sphere of it in water has no strong, clear peak between 0.5 and 5 eV, but rises to 46 μm² per μm³ by 5 eV. The sphere's plasmon needs ε₁ near −3.5 and a small ε₂.", "From 1.77 eV to 4.62 eV, ε₁ is negative for one polarisation and positive for another, and that is the widest of several such stretches. But to count as hyperbolic it has to be larger in size than ε₂ in both, and no such range is 0.05 eV wide. Within that stretch it comes nearest at 2.16 eV, where ε is −1.7 + 23i along a, 8.0 + 29i along b and −5.6 + 21i along c."]}, "run_times": {"this_property": ["r²SCAN single point with independent-particle optics (10 atoms, 336 k-points, 84-point k-mesh for the optics, 143 bands, k·p interpolation between the k-points): 2.0 min on 4 vCPUs (AMD EPYC)."]}}